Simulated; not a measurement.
{"formula": "Mg2Rh4Pt2B", "space_group": "I4/mmm", "property": "electric field gradients and quadrupole couplings", "method": {"name": "r²SCAN", "program": "dft", "known_error": "These runs use's own PAW data, which differ from the ground state's."}, "notes": ["The gradients are for atoms at rest. Vzz is the tensor's principal value of largest size. A coupling is the size of eQVzz/h, for the isotope's tabulated quadrupole moment Q (Stone, IAEA, INDC(NDS)-0833, 2021).", "Spin–orbit coupling is left out, which can move the gradients at and beside Pt. In our tests it moved some heavy elements' by next to nothing, and Bi's in Bi₂Se₃ by over half.", "We haven't compared a gradient at Pt with measurement, so the known error doesn't cover it."], "caution": "Some of these results are doubtful; see the notes after them.", "values": {"sites": {"Mg": {"Vzz_1e21_V_per_m2": -0.1, "asymmetry": 0.0, "isotope": "25Mg", "quadrupole_coupling_size_MHz": 0.501, "highest_NQR_line_MHz": 0.15}, "Rh": {"Vzz_1e21_V_per_m2": -3.33, "asymmetry": 0.62}, "Pt": {"Vzz_1e21_V_per_m2": -14.4, "asymmetry": 0.0, "Vzz_axis": "along c (towards a neighbouring B)"}, "B": {"Vzz_1e21_V_per_m2": 0.21, "asymmetry": 0.0, "isotope": "11B", "quadrupole_coupling_size_MHz": 0.201, "highest_NQR_line_MHz": 0.101}}}, "structure": {"cell": {"a": 5.621, "c": 7.959}, "sites": [["Mg", "4d", 0, 0.5, 0.25], ["Rh", "8h", 0.2582, 0.2582, 0], ["Pt", "4e", 0, 0, 0.2602], ["B", "2a", 0, 0, 0]], "relaxed_in": "r²SCAN", "starting_structure": "a guess, made by putting other elements into another crystal's structure, and relaxing or resizing it with learned potentials"}, "ground_state": {"method": "r²SCAN", "program": "dft", "energy_above_hull_meV_per_atom": 8, "magnetic_order": "none"}, "notes_on_the_results": {"notes": ["By Löwdin's projections in the DFT code, Pt's d orbitals hold 8.98 electrons, and dxy + dx²−y² − (dxz + dyz)/2 − dz² is +0.26, with z along the axis of Vzz. These counts move charge from anions to cations, so they compare only between sites with like neighbours, and to about 0.03 electron. A positive imbalance makes Vzz more positive, but uneven p orbitals, which aren't counted, often outweigh it.", "The gradient at Pt is what is left of large parts that cancel.", "At Mg, Rh and B, a coarser mesh of k-points may change the gradient by up to a quarter, or by 0.04 × 10²¹ V/m² where it is small."]}, "run_times": {"this_property": ["r²SCAN single point with electric field gradients (9 atoms, 15×15×15 k-mesh): 52 s on 4 vCPUs (Intel Xeon).", "r²SCAN single point with electric field gradients on a coarser k-mesh as a check (9 atoms, 1,600 k-points): 55 s on 4 vCPUs (Intel Xeon).", "r²SCAN single point (9 atoms, 9×9×9 k-mesh): 17 s on 4 vCPUs (AMD EPYC).", "Together these used 8.3 vCPU-minutes."]}}